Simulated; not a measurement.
{"formula": "CsRb2EuF6", "space_group": "C2/m", "property": "magnetic ground state among collinear orders", "method": {"name": "r²SCAN", "program": "dft", "known_error": "On compounds whose moments are Eu's in our tests, it told rightly whether a magnet has a net moment or is an antiferromagnet in 40 of 65, gave a net moment to 25 of the 51 antiferromagnets, and gave moments to all 6 that have no magnetic order. Its competing phases and elements may have used any of our builds. Put on one zero, their energies agreed within 0.13 meV per atom in nine of ten, but about one magnetic run in fifty ended in another state."}, "notes": ["The moments are spins alone, and a site's is that within a sphere whose radius is about 0.4 of its atom's shortest bond.", "r²SCAN puts Eu's filled 4f levels too high, which narrows the gap of a compound of divalent Eu or closes it, and its volume can be 5% too small. It also binds trivalent Eu too weakly, by about 0.6 eV for each Eu atom beyond its usual error, in our test against measurement.", "Beside the open 4f shell of trivalent Ce, Eu or Yb, the gap in r²SCAN usually opens at the 4f levels, and was 4 to 8 times too narrow in our tests on five oxides."], "caution": "Some of these results are doubtful; see the notes after them.", "values": {"magnetic_order": "ferromagnetic", "kind_of_order_is_decided_in_this_method": false, "net_moment_μB_per_formula_unit": 6.0, "magnetisation_T": 0.3, "site_moments_μB": {"Eu": 5.87}}, "structure": {"cell": {"a": 11.667, "b": 6.849, "c": 6.877, "beta": 122.86}, "sites": [["Cs", "2a", 0, 0, 0], ["Rb", "4i", 0.2454, 0, 0.7168], ["Eu", "2d", 0, 0.5, 0.5], ["F", "4i", 0.2981, 0, 0.1631], ["F", "8j", 0.0819, 0.2717, 0.375]], "relaxed_in": "r²SCAN", "starting_structure": "a calculated one from the Alexandria database"}, "ground_state": {"method": "r²SCAN", "program": "dft", "energy_above_hull_meV_per_atom": 42}, "notes_on_the_results": {"notes": ["The lowest orders that were compared lie within 1 meV per magnetic atom of each other, so in this method the crystal would order only below about 10 K, if at all, unless other pairs of spins couple more strongly.", "Its Eu has a moment of about 6 μB, which marks it as trivalent, or nearly so. The real trivalent ion has no moment in its ground state, since its orbital moment, which is left out here, cancels its spin. r²SCAN also puts its one empty majority-spin 4f level at or just above the Fermi level, which closes any real gap or makes it far too narrow.", "The magnetic order is undecided, since the lowest states are too close to rank with confidence. One of them has opposed spins and no net moment, and the values are for another.", "This is the lowest state found from six collinear starts. With the full k-points, and relaxed only where that promised a gain, the best other state, in which the share of Eu–Eu pairs that are opposed is all at 6.76 Å and none at 6.88 Å, lies within 0.1 meV per Eu of it."]}}